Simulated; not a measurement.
{"step": "CH3C(CH)NC(CH3)NC(CH2)CH2* → CH3C(C)NC(CH3)NC(CH2)CH2* + H*", "face": "Cu(111)", "about": "Part of a network of reactions for the thermal atomic layer deposition of Cu on itself. The slab was cut from the crystal at rev-vdW-DF2's lattice (a = 3.608 Å), and is 6.2 Å thick, with its lowest 50% of atoms held. In rev-vdW-DF2's tests of this slab with Cl, CO and an adatom, a finer k-mesh than the energies' moved an energy of adsorption by up to 0.02 eV (1.4%), a wider cell (where the site was the same) by 0.03 eV (2.2%), and more held layers by 0.04 eV (3.0%), where the percentages are of those energies' mean size.", "method": "Plane-wave PAW DFT in our DFT code. rev-vdW-DF2 made the structures and vibrations, from starts that learned potentials proposed, and r²SCAN+rVV10, optB88-vdW and RPBE are single points on those structures. optB88-vdW is close kin to rev-vdW-DF2, so their agreement shows little, and RPBE has no dispersion, so it binds large fragments too weakly. A star marks what is adsorbed. Each fragment is alone in its cell on a clean face, where a film that grows is crowded and rough. Energies are electronic, with no zero-point energy unless they say so. The slab is Cu100, with its lowest 50 atoms held, in a cell of 1.41 nm² by 25 Å, with a dipole correction. Its k-mesh is 2×2 shifted for structures and 3×3 shifted for energies, which are extrapolated from a Gaussian smearing of 0.2 eV. Each energy had a search for lower electronic states. rev-vdW-DF2's also tested for a magnet, and the other methods have spin only where it found one. Wavenumbers are with the slab held still, so by the reduced mass the stretch of a bond to one of its atoms is too low, by up to about half where that atom is much the lighter. Reactants and products are each at their lowest found, and apart, from runs that aren't among those timed here. Atoms count as bonded within 1.22 times the sum of their covalent radii plus 0.1 Å, and hollows of different stacking aren't told apart.", "search": "The learned potential PET-MAD began 18 scans and 40 guesses with the bonds half made, and refined the lowest, which it also tried at 24 other places. Another learned potential climbed from 32 copies of the lowest tops. DFT tried 3 of the lowest paths, and a lower one may exist. Moves between sites and conformers are taken to be faster than the step. One calculator jumped between all these structures, which is the likely cause of any warning on its trajectory's energy.", "known_errors": ["Against 15 barriers of small molecules on Ru, Rh, Ir and NiAl, derived from measurements (three are those of functionals that match molecular beams, one of them RPBE), the mean absolute error was 0.41 eV (46% of the mean size) in rev-vdW-DF2, 0.50 (55%) in r²SCAN+rVV10, 0.35 (39%) in optB88-vdW and 0.16 (18%) in RPBE. On average rev-vdW-DF2 put the 7 from the gas 0.56 eV (77%) too low, the 5 splittings on the surface 0.29 eV (31%) too low and the 3 recombinations 0.28 eV (22%) too high. In rev-vdW-DF2, 29 differences between them of over 0.2 eV (0.87 on average) were 58% off, and 86% had the right sign. So rev-vdW-DF2 missed our pass mark (0.2 eV and 25%, with differences under 50% off and 85% right in sign). RPBE met it. Trends between faces are barely tested. No measured case had a halogen, a precursor or a large ligand, or was on Mo or a silicide.", "A random 162 steps were searched again on PET-MAD alone, about three times as hard and from another seed. In rev-vdW-DF2 its top was over 0.1 eV lower (about 14% of a typical barrier) in 24, and that much higher in 11. Only 10 of the lower ones were converged saddles that lead to the products, and those were at most 0.5 eV lower.", "As a test of the program alone, VASP made r²SCAN+rVV10 single points on the same structures for 1099 steps of smaller fragments without spin. Its barriers differed from our DFT code's by a mean 0.004 eV (0.6% of their mean size), and by at most 0.03."], "outcome": "The top is a saddle that was converged on DFT's forces, with a negative curvature along its mode. DFT relaxations from its two sides gave the structures before and after it. Those could stop at 0.05 eV/Å, so either may be a shelf and no true minimum.", "top_above_the_reactants_eV": {"rev-vdW-DF2": 1.71, "r²SCAN+rVV10": 1.67, "optB88-vdW": 1.79, "RPBE": 1.97, "range": "0.30 eV, 17% of their mean size (0.12 eV without RPBE)"}, "reaction_energy_eV": {"rev-vdW-DF2": 1.02, "r²SCAN+rVV10": 0.91, "optB88-vdW": 1.08, "RPBE": 1.22, "range": "0.31 eV, 29% of their mean size (0.17 eV without RPBE)", "signs": "agree"}, "rates": {"about": "By transition-state theory, at kT/h over the highest in free energy of the top and the two sides, with no tunnelling, diffusion or count of equivalent paths. Where two fragments meet, a constant is per site, and is to be multiplied by both coverages. The adsorbate's atoms vibrate harmonically on a rigid slab, with imaginary modes and those under 50 cm⁻¹ raised to that, which understates the entropy of what is loosely bound.", "°C": [200, 300, 400], "forward": {"rev-vdW-DF2_zero_point_change_to_the_top_eV": -0.19, "rev-vdW-DF2_prefactor_over_the_top_at_300_°C_per_s": "5.6e+12", "log10_rate_constant_per_s": {"rev-vdW-DF2": [-3.5, -0.6, 1.4], "r²SCAN+rVV10": [-3.2, -0.3, 1.7], "optB88-vdW": [-4.4, -1.4, 0.8], "RPBE": [-6.4, -3.0, -0.5], "range": [3.2, 2.7, 2.2], "range_without_RPBE": [1.2, 1.1, 0.9]}}, "backward": {"rev-vdW-DF2_zero_point_change_to_the_top_eV": -0.04, "rev-vdW-DF2_prefactor_over_the_top_at_300_°C_per_s": "9.2e+12", "log10_rate_constant_per_s": {"rev-vdW-DF2": [6.0, 7.2, 8.1], "r²SCAN+rVV10": [5.2, 6.6, 7.6], "optB88-vdW": [5.8, 7.1, 8.0], "RPBE": [5.3, 6.7, 7.7], "range": [0.8, 0.6, 0.5], "range_without_RPBE": [0.8, 0.6, 0.5]}}}, "in_rev-vdW-DF2": {"apart": {"CH3C(CH)NC(CH3)NC(CH2)CH2*": "C to 2 Cu; N to 1 Cu (×2); C to 1 Cu (×2)", "CH3C(C)NC(CH3)NC(CH2)CH2*": "C to 3 Cu; N to 1 Cu (×2); C to 1 Cu (×2)", "H*": "H to 3 Cu"}, "along_the_path": {"before": {"eV_against_the_top_on_the_structures_mesh": -1.55, "parting_C1–H2_Å": 1.1, "bonded": "C to 2 Cu; N to 1 Cu (×2); C to 1 Cu (×2)"}, "top": {"eV_against_the_top_on_the_structures_mesh": 0.0, "parting_C1–H2_Å": 1.8, "bonded": "C to 3 Cu; H to 1 Cu; N to 1 Cu (×2); C to 1 Cu (×2)"}, "after": {"eV_against_the_top_on_the_structures_mesh": -0.66, "parting_C1–H2_Å": 3.07, "bonded": "C to 3 Cu; H to 3 Cu; N to 1 Cu (×2); C to 1 Cu (×2)"}}, "at_the_top": {"bonds_to_the_slab_Å": {"C1–Cu(s)": [1.94, 2.01, 2.01], "H2–Cu(s)": [1.58], "N8–Cu(s)": [2.05], "N14–Cu(s)": [1.99], "C16–Cu(s)": [2.17], "C19–Cu(s)": [2.09]}, "own_bonds_Å": {"C1–C3": 1.4, "C3–C4": 1.51, "C3–N8": 1.4, "N8–C9": 1.35, "C9–C10": 1.51, "C9–N14": 1.34, "N14–C15": 1.41, "C15–C16": 1.41, "C15–C19": 1.44}, "bader_charge_e": -1.19, "bader_charges_e": {"C1": -0.49, "C3": 0.37, "C4": 0.03, "N8": -1.13, "C9": 0.99, "C10": 0.03, "N14": -1.15, "C15": 0.32, "C16": -0.15, "C19": -0.17}, "work_function_eV": {"clean": 5.04, "with_it": 4.01}, "d_band_centre_of_the_bonded_atoms_when_clean_eV": -2.45, "largest_move_of_a_slab_atom_Å": 0.27, "wavenumbers_cm-1": "918i 67 75 94 119 149 171 186 221 239 258 281 299 329 347 358 390 435 462 480 497 554 577 605 640 696 718 764 796 827 871 946 970 986 994 1004 1007 1045 1188 1244 1302 1310 1345 1354 1368 1404 1417 1419 1424 1438 1443 1461 1545 2945 2973 3001 3005 3036 3040 3044 3046 3080 3125", "structure_Å": "C1 0.00 0.00 1.27; H2 1.03 -1.48 1.29; C3 0.73 0.82 2.15; C4 1.61 0.23 3.23; H5 1.22 0.45 4.23; H6 1.66 -0.86 3.12; H7 2.63 0.63 3.16; N8 0.67 2.20 1.91; C9 1.33 3.18 2.57; C10 1.72 3.12 4.02; H11 2.66 2.57 4.20; H12 0.93 2.62 4.60; H13 1.85 4.13 4.41; N14 1.54 4.31 1.89; C15 2.55 5.25 2.21; C16 3.88 4.80 2.32; H17 4.63 5.50 2.68; H18 4.07 3.75 2.54; C19 2.18 6.65 2.16; H20 2.91 7.33 2.61; H21 1.15 6.86 2.45; Cu(s) 1.35 0.50 -0.14; Cu(s) -1.43 0.44 0.04; Cu(s) -0.14 -1.73 0.26; Cu(s) -0.14 2.62 0.07; Cu(s) 1.09 4.79 0.01; Cu(s) 3.86 4.87 0.15; Cu(s) 2.41 7.10 0.13"}}, "notes": ["Whatever has over nine atoms other than H is in a wider cell than the rest. Each energy is taken against its own cell's clean slab."], "run_times": ["a search for a fragment's poses with the learned potential PET-MAD (121 atoms): 962 s on 16 vCPUs (AMD EPYC).", "a search for a step's saddles with the learned potential PET-MAD (121 atoms): 1,573 s on 16 vCPUs (Intel Xeon).", "rev-vdW-DF2 search for a saddle and its ends in our DFT code, with the learned potential PET-MAD choosing the steps (121 atoms): 3,177 s on 16 vCPUs (Intel Xeon).", "rev-vdW-DF2 relaxation of a slab in our DFT code (100 atoms): 52 s on 16 vCPUs (AMD EPYC).", "rev-vdW-DF2 single point on a slab in our DFT code, with a search for lower electronic states, 3 runs (100 to 121 atoms): 39 to 812 s each on 16 vCPUs (AMD EPYC, Intel Xeon).", "r²SCAN+rVV10 single point on a slab in our DFT code, with a search for lower electronic states, 2 runs (100 to 121 atoms): 264 to 272 s each on 16 vCPUs (AMD EPYC).", "optB88-vdW single point on a slab in our DFT code, with a search for lower electronic states, 2 runs (100 to 121 atoms): 98 to 194 s each on 16 vCPUs (AMD EPYC, Intel Xeon).", "RPBE single point on a slab in our DFT code, with a search for lower electronic states, 2 runs (100 to 121 atoms): 82 to 118 s each on 16 vCPUs (AMD EPYC, Intel Xeon).", "searches for saddles and their ends with a learned potential, and not DFT (121 atoms): 25 s on one shared H100.", "rev-vdW-DF2 force constants of an adsorbate by finite differences in our DFT code, 4 runs (121 atoms): 1,351 to 3,283 s each on 16 vCPUs (AMD EPYC, Intel Xeon)."]}